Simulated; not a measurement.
{"formula": "BaAcFeO4", "space_group": "I4mm", "property": "relaxed structure and formation energy", "method": {"name": "r²SCAN+U (U = 2.5 eV on Fe)", "program": "dft", "known_error": "On oxides and halides with a U in our tests, it missed measured formation enthalpies by 0.03 eV per atom and volumes by 1% on average."}, "notes": ["A learned potential took the relaxation's first steps, and DFT finished it. No distortion of lower symmetry was looked for, except any that an order of spins or orbitals brings, so the crystal may be unstable against one.", "The values with spin–orbit coupling rest on a further run, with no atom moved and the spins started along c. All the others leave it out.", "The hull is built from a list of measured and predicted phases of these elements, in the same method. Most of those were relaxed by a learned potential and then loosely by DFT, which in a few left the potential's cell as it was.", "The energies of the metals with a U, and of O₂, F₂ and Cl₂, each have a shift that is fitted to measured formation enthalpies.", "A label such as O1 counts that element's sites, in the structure's order.", "The formation energy is relative to bcc Ba, Fe's fitted energy, fcc Ac and O₂'s fitted energy.", "Our list of phases has no other structure of this formula, so none was compared.", "Actinium has no stable isotope, so this crystal is radioactive.", "Its gap is called direct or indirect in the zone of the magnetic cell, which is twice as large as the crystal's primitive cell and folds its bands.", "In our tests on oxides, the gap in r²SCAN with a U missed measured ones by 0.5 eV on average, and was about as often too wide as too narrow.", "r²SCAN+U can choose the wrong magnetic order, or give one to a crystal that really has none."], "values": {"formation_energy_eV_per_atom": -2.86, "energy_above_hull_meV_per_atom": 0, "band_gap_eV": 2.74, "gap_is_direct": true, "least_direct_gap_eV": 2.74, "density_g_per_cm3": 7.68, "volume_Å3_per_atom": 14.96, "magnetic_order": "antiferromagnetic", "kind_of_order_is_decided_in_this_method": true, "net_moment_μB_per_formula_unit": 0.0, "formation_energy_with_spin_orbit_eV_per_atom": -2.857, "band_gap_with_spin_orbit_eV": 2.71, "dimensions_of_bonding": 3, "is_polar": true, "nearest_neighbours_Å": {"Fe–O": 2.0, "Ba–O": 2.59, "Ac–O": 2.6}, "neighbours": {"Ba": "9 O (1 at 2.59, 4 at 2.82 and 4 at 2.83 Å)", "Fe": "6 O (4 at 2.00, 1 at 2.09 and 1 at 2.20 Å) [FeO₆ octahedron, angles 85 to 95°]", "Ac": "9 O (1 at 2.60, 4 at 2.64 and 4 at 2.83 Å)", "O1": "1 Fe at 2.20 Å, 1 Ba at 2.59 Å and 4 Ac at 2.83 Å", "O2": "1 Fe at 2.09 Å, 1 Ac at 2.60 Å and 4 Ba at 2.83 Å", "O3": "2 Fe at 2.00 Å (169° apart), 2 Ac at 2.64 Å and 2 Ba at 2.82 Å"}, "shortest_distances_of_other_pairs_Å": {"Ba–Fe": 3.35, "Fe–Ac": 3.4, "Ba–Ac": 3.73, "Ba–Ba": 3.98, "Fe–Fe": 3.98, "Ac–Ac": 3.98}, "lowest_mixture_of_other_formulas": [{"formula": "Ba2AcFeO5", "space_group": "P2_1/c", "share_of_atoms": 0.643, "formation_energy_eV_per_atom": -2.856, "structure_is_by_analogy": true}, {"formula": "AcFeO3", "space_group": "R-3c", "share_of_atoms": 0.357, "formation_energy_eV_per_atom": -2.849, "structure_is_by_analogy": true}], "energy_above_that_mixture_meV_per_atom": -6}, "structure": {"cell": {"a": 3.983, "c": 13.205}, "sites": [["Ba", "2a", 0, 0, 0], ["Fe", "2a", 0, 0, 0.3626], ["Ac", "2a", 0, 0, 0.7178], ["O", "2a", 0, 0, 0.196], ["O", "2a", 0, 0, 0.5208], ["O", "4b", 0, 0.5, 0.3486]], "relaxed_in": "r²SCAN+U (U = 2.5 eV on Fe)", "before_relaxation": {"source": "a calculated one from the Alexandria database", "space_group": "I4mm", "cell": {"a": 4.031, "c": 13.254}, "sites": [["Ba", "2a", 0, 0, 0], ["Fe", "2a", 0, 0, 0.3609], ["Ac", "2a", 0, 0, 0.7178], ["O", "2a", 0, 0, 0.1962], ["O", "2a", 0, 0, 0.5221], ["O", "4b", 0, 0.5, 0.3476]]}}, "notes_on_the_results": {"notes": ["Through its 9 O, Ba shares faces with 4 Ba, 4 Fe and 1 Ac, edges with 4 Ac, and corners with 4 Ba, 1 Fe and 4 Ac. Through its 6 O, Fe shares faces with 4 Ba and 4 Ac, and corners with 1 Ba, 4 Fe (Fe–O–Fe 169°) and 1 Ac. Through its 9 O, Ac shares faces with 1 Ba, 4 Fe and 4 Ac, edges with 4 Ba, and corners with 4 Ba, 1 Fe and 4 Ac.", "Occupations of the d shells' natural orbitals, out of 1 for each spin, with U = 2.5 eV on Fe: Fe, majority 1.00 × 3, 0.99, 0.98 and minority 0.29, 0.27, 0.10 × 3."]}, "run_times": {"relaxation_and_ground_state": ["The learned potential PET-OMat, first guess at the structure, which DFT may not use (7 atoms): 10 s on 4 vCPUs (Intel Xeon).", "r²SCAN+U single point, 10 runs: from 6 s (7 atoms, 147 k-points, light settings) to 71 s (7 atoms, 512 k-points, spin-polarised) on 4 vCPUs (Intel Xeon), summing to 5.5 min.", "r²SCAN+U single point, 2 runs (14 atoms, spin-polarised): 9 s (100 k-points, light settings) and 30 s (200 k-points) on 16 vCPUs (Intel Xeon).", "r²SCAN+U relaxation (7 atoms, 200 k-points, spin-polarised, 9 steps): 2.9 min on 4 vCPUs (Intel Xeon).", "r²SCAN+U relaxation (14 atoms, 48 k-points, spin-polarised, 8 steps): 36 s on 16 vCPUs (AMD EPYC).", "r²SCAN+U single point with band energies, 2 runs (14 atoms, 200 k-points, spin-polarised): 27 s (bands at 22 k-points) and 41 s (bands at 64 k-points) on 16 vCPUs (Intel Xeon).", "r²SCAN+U single point with band energies (14 atoms, 36 k-points, bands at 12 k-points, spin-polarised): 37 s on 4 vCPUs (Intel Xeon).", "r²SCAN+U+SOC single point with band energies (14 atoms, 36 k-points, bands at 12 k-points): 61 s on 16 vCPUs (Intel Xeon).", "Together these used 91 vCPU-minutes."]}}